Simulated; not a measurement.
{"defect": "a regular Si atom, as a place where a carrier may trap itself", "place": "0.9 Å into the amorphous SiO₂ from interface 1, monoclinic HfO₂(001) under amorphous SiO₂", "stack": "monoclinic HfO₂(001) on amorphous SiO₂", "series": ["regular sites of one stack as traps, in a stack of monoclinic HfO₂(001) on amorphous SiO₂"], "model": "The clean cell has 267 atoms and is 11.5 × 11.6 Å in the plane. It repeats 13 Å of monoclinic HfO₂ and 14 Å of amorphous SiO₂, with no vacuum. The periodic stack has 13 Å of monoclinic HfO₂(001), at its own lattice, and 14 Å of amorphous SiO₂, with two abrupt interfaces and no hydrogen. The glass was melted and quenched between the crystal's faces, with springs to keep the crystal whole, on the learned potential NEP89, and then annealed on the learned potential PET-MAD, while a restraint kept the layers from polarising along the normal. This one was chosen from 8 that r²SCAN relaxed, by their energies, gaps, built-in fields and odd coordinations. r²SCAN aged it by keeping whichever of 377 local disturbances lowered it, and relaxed its atoms and its period. It is one model of many possible local structures.", "method": "Plane-wave PAW DFT in our DFT code, with waves that fade out about a cutoff of 510 eV and end at 561, the one k-point (¼, ¼, ¼) and 0.01 eV of Gaussian smearing. The meta-GGA r²SCAN and the screened hybrid HSE06 each relaxed all the atoms, at a fixed lattice. The learned potential PET-MAD, which knows no charge, relaxed 40 starts near this site and proposed 8 forms. Rough neutral single points, and then the relaxed states' orbitals, suggested which charges could be stable with the Fermi level between about -0.5 and 6.9 eV on HSE06's scale below. No charge past ±4 was tried, nor past ±2 in a cell that differs from the clean one only by an O atom or an added H. r²SCAN relaxed the likeliest forms, and some that were built by rule, with the charge +4, +3, +2, +1, 0, −1 or −2. In each charge that it held, it also relaxed any new form among the lowest two that another learned potential found from those forms and 32 or more distortions. That search had two rounds, whose starts and forms are counted together, repeats included. The second had more and other distortions, and handed up to twice as many forms to r²SCAN. HSE06 relaxed the lowest of them and further starts, with the charge +2, +1, 0, −1 or −2. Each charge's lowest state was then solved again, in every functional, with a free spin and a search for lower electronic states. A charge counts only if it stays at the defect. Its periodic images are removed by this study's own solution of Komsa and Pasquarello's model, with a Gaussian charge and a fitted dipole between layers of calculated permittivity, lined up at the far atoms. As a check, HSE06 relaxed each state again in a cell of twice the area, without that search. A layer's band edges are calculated apart, in the same functional on a k-mesh, and lined up by the potential at its inner atoms. They are the bulk material's, and lack a thin layer's confinement, though a monolayer's are those of the lone sheet. A crystal's have r²SCAN's shift from spin–orbit coupling, which nothing else has, and a glass's lie in the tails of its bands. No energy has vibrations or temperature.", "known_errors": "Against 10 measured levels of dangling bonds at Si and SiC under SiO₂, HSE06 was 0.58 eV off on average (28% of the gap). That failed our check, as it did no better between like cases than predicting no change. On Si its +1/0 levels were on average 0.31 eV too low (28%), and its 0/−1 levels 0.13 eV too high (12%). On SiC those of a C adatom over a second-layer C, which may not be the measured centre, were 2.01 eV too high (62%). Against 46 measured levels of main-group defects in bulk crystals, placed in the middle of such stacks' channels, HSE06 gave a value for 43, and was 0.13 eV off on average (7% of the gap). That missed our marks, but beat predicting no change between like cases. Against 24 measured levels of transition metals placed likewise, HSE06 was 0.18 eV off on average (13% of the gap). That passed our check. Against 9 measured levels in insulators, which are less surely assigned, HSE06 gave a value for 7, and was 0.54 eV off on average (8% of the insulator's calculated gap), mostly too low. That missed our marks, but beat predicting no change between like cases. Against 36 measured valence offsets at insulators, HSE06 was 0.73 eV off on average (36% of their size), mostly too low. That missed our marks, but beat predicting no change between like cases. HSE06's isotropic hyperfine couplings were a median of 22% from 9 measured ones. That missed our marks, but beat predicting no change between like cases. This stack's HSE06 barrier for holes from monoclinic HfO₂ into amorphous SiO₂, as a mean over its interfaces, is 0.44 eV (43%) under the median of 2 laboratories' measurements. A 4×4 k-mesh moved r²SCAN's formation energies of seven defects by up to 0.03 eV (about 1%) in a stack on Si that is 12 Å wide, and a Si vacancy's by 0.18 eV (about 5%) in one of 11 Å. The search for forms had one round unless the method says two, and it can miss a lower one, above all in a glass. After one round, a harder search put some charge over 0.1 eV lower in r²SCAN in 18 of 70 random defects, by 0.55 eV on average (19% of those formation energies) and up to 1.3. After two, a third round did so in 8 of 50 others, by 0.47 eV on average (23% of those formation energies) and up to 1.0. A state with fewer than two unpaired electrons had our DFT code's light search for lower electronic states, and its standard one lowered none of 180 such states. In 139 defects, VASP's r²SCAN levels on the same structures differed by 0.02 eV on average (0.8% of the first layer's HSE06 gap).", "notes": ["The clean stack has this site as it stands, so the formation energies are only those of charging or reshaping it.", "The defect may have further levels in its own layer's wider gap, since a charge whose orbital lies in the bands of monoclinic HfO₂ can't be kept on it here.", "At a level outside the gap of monoclinic HfO₂, one of the two charges would in time give its carrier to those bands. It stays at the defect here, since this thin cell's gap is wider or its own atoms hold it."], "conventions": "Edges, levels and orbitals count from each functional's own valence edge of monoclinic HfO₂, where that layer comes nearest to the defect. A formation energy has the Fermi level there. Atoms keep their numbers in the clean stack. The near atoms' places count from the defect's centre, with z across the layers. Each is at its periodic image nearest that, so a bond may cross the cell's edge. An IAO charge is an atom's charge in our DFT code's intrinsic atomic orbitals. A distortion includes any shift of whole layers against each other, which so small a cell can exaggerate.", "the_site_in_the_clean_stack_in_HSE06": {"atoms": [{"atom": "Si166", "bonds_angstrom": ["O 1.596", "O 1.622", "O 1.630", "O 1.675"], "bond_angles_degrees": [93.7, 101.8, 110.7, 112.4, 114.6, 123.6], "iao_charge": 1.76}]}, "band_edges_eV": {"HSE06": {"monoclinic HfO₂": {"valence": 0.0, "conduction": 5.68}, "amorphous SiO₂": {"valence": -0.54, "conduction": 6.93}}, "HISS": {"monoclinic HfO₂": {"valence": 0.0, "conduction": 6.51}, "amorphous SiO₂": {"valence": -0.62, "conduction": 7.92}}, "TASK": {"monoclinic HfO₂": {"valence": 0.0, "conduction": 5.51}, "amorphous SiO₂": {"valence": -0.47, "conduction": 8.02}}, "r²SCAN": {"monoclinic HfO₂": {"valence": 0.0, "conduction": 4.58}, "amorphous SiO₂": {"valence": -0.45, "conduction": 5.92}}, "G₀W₀ from HSE06, in the bulk crystal, on HSE06's scale, with no like correction to the defect's levels": {"known_error": "G₀W₀'s edges aren't shown to be better than the hybrids'. It has no vertex terms or vibrations, its gap of Si is 1.41 eV, or 26% over the 1.12 measured at room temperature, and a start from r²SCAN made seven crystals' gaps 6 to 15% narrower.", "monoclinic HfO₂": {"valence": -0.84, "conduction": 5.76}}}, "lowest held charges as the Fermi level rises through the gap of monoclinic HfO₂": {"HSE06": ["+2 (with carriers in a trap beside the site)", "0", "−2"], "HISS": ["+2 (with carriers in a trap beside the site)", "0", "−2"], "TASK": ["+2 (with carriers in a trap beside the site)", "0", "−2"], "r²SCAN": ["+2 (with carriers in a trap beside the site)", "+1 (with carriers in a trap beside the site)", "0", "−2"]}, "U = E(q+1) + E(q−1) − 2E(q), in eV, by q": {"−1": {"HSE06": -2.46, "HISS": -2.49, "TASK": -2.24, "r²SCAN": -2.32}}, "charges_tried_and_not_held": {"r²SCAN": {"+4": "a hole lay in the stack's own filled states, wholly or in part", "+3": "a hole lay in the stack's own filled states, wholly or in part"}}, "agreement_of_the_functionals": {"formation_energies_of_one_sign": "4 of 4"}, "run_times": ["r²SCAN relaxation in our DFT code (267 atoms): 128 s on 16 vCPUs (AMD EPYC).", "search of the defect's forms with the learned potential PET-MAD, 2 runs (267 atoms): 113 to 202 s each on 16 vCPUs (Intel Xeon).", "r²SCAN single point with a search for lower states in our DFT code (267 atoms): 174 s on 32 vCPUs (AMD EPYC).", "r²SCAN rough single points on the proposed forms in our DFT code (267 atoms): 285 s on 16 vCPUs (AMD EPYC 9755).", "r²SCAN relaxation in our DFT code, 23 runs (267 atoms): 12 to 65 s each on one H100.", "relaxations with a learned potential, and not DFT, 10 runs (267 atoms): 7 to 18 s each on one shared H100.", "r²SCAN single point with a search for lower states in our DFT code, 6 runs (267 atoms): 18 to 33 s each on one H100.", "HSE06 relaxation in our DFT code (267 atoms): 445 s on 32 vCPUs (AMD EPYC).", "HSE06 single point with a search for lower states in our DFT code (267 atoms): 61 s on one H200.", "HSE06 relaxation in our DFT code, 12 runs (267 to 534 atoms): 21 to 188 s each on one H100.", "HSE06 single point with a search for lower states in our DFT code, 8 runs (267 atoms): 64 to 85 s each on one H100.", "HISS single point with a search for lower states in our DFT code, 5 runs (267 atoms): 75 to 150 s each on one H100.", "HISS single point with a search for lower states in our DFT code (267 atoms): 89 s on one H200.", "TASK single point with a search for lower states in our DFT code, 5 runs (267 atoms): 19 to 23 s each on one H100.", "TASK single point with a search for lower states in our DFT code (267 atoms): 20 s on one H200."]}